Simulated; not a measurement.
{"formula": "Cu2FeSiS4", "space_group": "Pmn2_1", "property": "phonon spectrum", "method": {"name": "harmonic phonons by finite displacements in r²SCAN", "program": "The DFT code for the forces and phonopy 4.13 for the interpolation, with our own scripts for the force constants and sums", "known_error": "In our tests of r²SCAN on magnetic insulators, mostly with a U, the highest optical frequency at Γ, without any longitudinal shift, was typically 1% from the measured one and at worst 35% (17 crystals), and the entropy, which lacks the spins' part, up to 22% too low (4)."}, "notes": ["The force constants are from frozen waves at 8 distinct wavevectors, on a superlattice that is at least 12 Å across.", "Its magnetic state has less symmetry than its space group, as has any distortion that comes with it, which can split modes, and where it makes two kinds of one named point, the softer is listed.", "The LO–TO splitting is from Born charges and ε∞ found by perturbation theory with PBEsol+U, on the crystal as relaxed in PBEsol+U, with a U of 3.5 eV on Fe, so the longitudinal modes and the highest frequency are less sure than the rest.", "The optical frequencies at Γ are without the shift of the longitudinal modes.", "The sums over the modes are given whether or not the crystal survives to each temperature, and leave out anharmonicity, thermal expansion and the spins' part.", "An instability between the calculated wavevectors could be missed, as could a weak one to a uniform strain.", "The Debye temperature is that of a Debye spectrum with the same mean frequency, and can lie far from the usual one, which rests on the sound waves.", "The dispersion's lines are in the reciprocal axes of the conventional cell, and run from Γ up to the wave that doubles the primitive cell. A point with * is interpolated, which is least sure for the lowest branches, and can make a real mode imaginary. At ζ = 0 the longitudinal modes have their shift for that direction. The moments make some equivalent directions unlike. Each line is only one of those, and its indices don't say which.", "Wavevectors q are in the reciprocal axes of the conventional cell.", "The remaining notes are on the crystal's structure and ground state.", "r²SCAN can choose the wrong magnetic order, or give one to a crystal that really has none."], "caution": "The crystal's structure or ground state is in some doubt; see the notes after the results.", "structure": {"cell": {"a": 7.388, "b": 6.343, "c": 6.108}, "sites": [["Cu", "4b", 0.2483, 0.1738, 0], ["Fe", "2a", 0, 0.3441, 0.488], ["Si", "2a", 0, 0.6705, 0.9897], ["S", "2a", 0, 0.3521, 0.8716], ["S", "2a", 0, 0.6788, 0.3421], ["S", "4b", 0.2371, 0.8321, 0.8726]], "relaxed_in": "r²SCAN", "starting_structure": "a calculated one from the Materials Project"}, "values": {"has_imaginary_modes": false, "highest_frequency_cm-1": 525, "optical_frequencies_at_gamma_cm-1": [66, 74, 78, 86, 87, 90, 95, 96, 104, 110, 118, 122, 124, 132, 145, 190, 196, 209, 210, 214, 225, 249, 274, 275, 276, 280, 282, 294, 294, 299, 310, 313, 315, 319, 320, 329, 331, 375, 376, 486, 487, 493, 495, 498, 506], "highest_longitudinal_frequency_at_gamma_cm-1": 524, "frequencies_at_zone_boundary_cm-1": {"q = (0, 1/2, 0)": [55, 62, 65, 67, 73, 77, 84, 85, 86, 91, 101, 108, 110, 117, 118, 120, 137, 138, 194, 198, 212, 215, 215, 216, 254, 268, 271, 276, 283, 286, 292, 294, 296, 302, 309, 316, 320, 325, 327, 328, 375, 375, 486, 489, 493, 494, 498, 525], "q = (1/2, 0, 0)": [55, 55, 58, 58, 80, 80, 90, 90, 93, 93, 106, 106, 122, 122, 132, 132, 146, 146, 185, 185, 198, 198, 217, 217, 266, 266, 269, 269, 289, 289, 294, 294, 305, 305, 310, 310, 322, 322, 330, 330, 374, 374, 485, 485, 497, 497, 511, 511], "q = (0, 0, 1/2)": [58, 58, 63, 63, 81, 81, 87, 87, 89, 89, 102, 102, 110, 110, 117, 117, 144, 144, 197, 197, 211, 211, 218, 218, 261, 261, 281, 281, 285, 285, 296, 296, 308, 308, 312, 312, 314, 314, 326, 326, 379, 379, 491, 491, 500, 500, 507, 507], "q = (1/2, 0, 1/2)": [69, 69, 78, 78, 83, 83, 86, 86, 89, 90, 106, 106, 114, 114, 130, 131, 154, 154, 196, 196, 202, 202, 210, 210, 268, 268, 276, 276, 290, 290, 294, 294, 299, 299, 312, 313, 320, 320, 323, 324, 377, 377, 489, 490, 497, 497, 509, 509], "q = (1/2, 1/2, 0)": [70, 70, 72, 72, 76, 76, 81, 81, 100, 100, 109, 109, 116, 116, 133, 133, 148, 148, 192, 192, 201, 201, 216, 216, 262, 262, 273, 273, 284, 284, 296, 296, 300, 300, 311, 311, 321, 321, 326, 326, 373, 373, 487, 487, 493, 493, 513, 513], "q = (0, 1/2, 1/2)": [70, 70, 80, 80, 82, 82, 87, 87, 88, 88, 102, 102, 107, 107, 113, 113, 148, 148, 204, 204, 209, 209, 221, 221, 261, 261, 280, 280, 286, 286, 288, 288, 301, 301, 315, 315, 318, 318, 325, 325, 377, 377, 492, 492, 498, 498, 510, 510], "q = (1/2, 1/2, 1/2)": [73, 73, 80, 80, 81, 81, 90, 90, 95, 95, 107, 107, 111, 111, 128, 128, 158, 158, 201, 201, 206, 206, 215, 215, 269, 269, 274, 274, 285, 285, 295, 295, 300, 300, 307, 307, 319, 319, 322, 322, 376, 376, 491, 491, 500, 500, 506, 506]}, "dispersion_cm-1": {"(ζ, 0, 0)": {"ζ = 0": [0, 0, 0, 66, 74, 78, 86, 87, 89, 95, 96, 104, 110, 119, 122, 124, 132, 145, 190, 196, 209, 213, 214, 225, 249, 274, 276, 276, 280, 282, 294, 299, 301, 310, 315, 315, 319, 320, 329, 331, 375, 376, 487, 493, 495, 498, 506, 509], "ζ = 1/4*": [30, 30, 61, 72, 74, 80, 81, 84, 95, 96, 102, 107, 114, 122, 124, 126, 133, 146, 189, 194, 205, 205, 213, 223, 255, 269, 272, 276, 284, 286, 293, 297, 304, 310, 310, 312, 320, 322, 329, 331, 374, 375, 486, 489, 495, 499, 507, 510], "ζ = 1/2": [55, 55, 58, 58, 80, 80, 90, 90, 93, 93, 106, 106, 122, 122, 132, 132, 146, 146, 185, 185, 198, 198, 217, 217, 266, 266, 269, 269, 289, 289, 294, 294, 305, 305, 310, 310, 322, 322, 330, 330, 374, 374, 485, 485, 497, 497, 511, 511]}, "(0, ζ, 0)": {"ζ = 0": [0, 0, 0, 66, 74, 78, 86, 87, 90, 95, 96, 104, 110, 118, 122, 124, 132, 145, 192, 196, 209, 210, 214, 225, 249, 274, 275, 276, 280, 282, 294, 294, 299, 311, 313, 315, 320, 320, 331, 335, 375, 377, 486, 487, 493, 495, 498, 524], "ζ = 1/4*": [34, 34, 67, 70, 77, 81, 85, 86, 87, 88, 92, 105, 105, 118, 118, 124, 135, 143, 192, 198, 211, 211, 215, 221, 251, 271, 272, 276, 283, 286, 288, 296, 298, 308, 309, 315, 319, 322, 331, 331, 375, 377, 486, 488, 493, 496, 497, 525], "ζ = 1/2": [55, 62, 65, 67, 73, 77, 84, 85, 86, 91, 101, 108, 110, 117, 118, 120, 137, 138, 194, 198, 212, 215, 215, 216, 254, 268, 271, 276, 283, 286, 292, 294, 296, 302, 309, 316, 320, 325, 327, 328, 375, 375, 486, 489, 493, 494, 498, 525]}, "(0, 0, ζ)": {"ζ = 0": [0, 0, 0, 66, 74, 78, 86, 87, 89, 95, 96, 104, 110, 118, 122, 124, 133, 145, 190, 196, 209, 212, 214, 225, 249, 274, 275, 277, 280, 282, 294, 294, 303, 310, 313, 315, 319, 322, 329, 334, 375, 376, 486, 493, 494, 498, 506, 510], "ζ = 1/4*": [34, 36, 67, 71, 77, 82, 85, 86, 86, 94, 96, 101, 110, 114, 119, 120, 125, 150, 194, 196, 211, 213, 217, 220, 252, 271, 279, 280, 281, 283, 295, 295, 303, 305, 312, 314, 318, 322, 328, 329, 377, 378, 488, 492, 496, 500, 506, 509], "ζ = 1/2": [58, 58, 63, 63, 81, 81, 87, 87, 89, 89, 102, 102, 110, 110, 117, 117, 144, 144, 197, 197, 211, 211, 218, 218, 261, 261, 281, 281, 285, 285, 296, 296, 308, 308, 312, 312, 314, 314, 326, 326, 379, 379, 491, 491, 500, 500, 507, 507]}}, "density_of_states": {"bin_width_cm-1": 40, "percent_of_modes": [0, 10, 19, 7, 4, 9, 8, 19, 6, 4, 0, 0, 12, 0]}, "mean_frequency_cm-1": 239, "mean_frequency_by_element_cm-1": {"Cu": 121, "Fe": 168, "Si": 376, "S": 282}, "debye_temperature_of_the_mean_frequency_K": 459, "widest_gap_cm-1": 106, "branch_groups": [{"branches": 18, "range_cm-1": [0, 158], "kinetic_energy_percent": {"Cu": 55, "Fe": 22, "S": 20}}, {"branches": 6, "range_cm-1": [184, 225], "kinetic_energy_percent": {"S": 47, "Si": 24, "Cu": 19, "Fe": 10}}, {"branches": 16, "range_cm-1": [249, 335], "kinetic_energy_percent": {"S": 83}}, {"branches": 2, "range_cm-1": [373, 379], "kinetic_energy_percent": {"S": 98}}, {"branches": 6, "range_cm-1": [485, 525], "kinetic_energy_percent": {"Si": 61, "S": 39}}], "zero_point_energy_meV_per_atom": 44.5, "vibrational_free_energy_meV_per_atom": {"50 K": 44, "100 K": 41, "200 K": 26, "298 K": 2, "600 K": -113, "1000 K": -323}, "vibrational_entropy_J_per_K_mol_atoms": {"50 K": 2.8, "100 K": 8.7, "200 K": 19.6, "298 K": 27.8, "600 K": 44.0, "1000 K": 56.4}, "isochoric_heat_capacity_J_per_K_mol_atoms": {"50 K": 5.6, "100 K": 11.9, "200 K": 19.1, "298 K": 21.8, "600 K": 24.1, "1000 K": 24.6}, "isochoric_specific_heat_at_298_K_J_per_g_K": 0.515, "mean_on_site_force_constant_N_per_m": {"Cu": 70, "Fe": 120, "Si": 275, "S": 173}, "rms_displacement_along_one_axis_at_298_K_Å": {"Cu": 0.117, "Fe": 0.103, "Si": 0.084, "S": 0.091}, "rms_displacement_along_one_axis_at_0_K_Å": {"Cu": 0.052, "Fe": 0.049, "Si": 0.048, "S": 0.049}, "rms_displacement_by_axis_at_298_K_Å": {"Cu": {"a": 0.12, "b": 0.119, "c": 0.111}, "Fe": {"a": 0.099, "b": 0.108, "c": 0.102}, "Si": {"a": 0.084, "b": 0.085, "c": 0.083}, "S": {"a": 0.092, "b": 0.091, "c": 0.089}}}, "ground_state": {"method": "r²SCAN", "program": "dft", "energy_above_hull_meV_per_atom": 0, "magnetic_order": "antiferromagnetic"}, "notes_on_the_results": {"notes": ["The zone's boundary is listed only where a wave doubles the cell. The softest mode there has 49% of its kinetic energy on Cu, 31% on S and 14% on Fe, and moves the atoms mostly along a. Cu moves furthest.", "The forces are those of its calculated antiferromagnetic order at 0 K.", "The remaining notes are on the crystal's structure and ground state.", "Without a U, the gap in r²SCAN of a compound with moments on an open d shell can be several times too narrow."]}, "run_times": {"this_property": ["r²SCAN single point, 217 runs (spin-polarised): from 95 s (32 atoms, 128 k-points) to 5.6 min (64 atoms, 64 k-points) on 16 vCPUs (AMD EPYC), summing to 12 h.", "PBEsol+U single point, 2 runs (32 atoms, 16 k-points, spin-polarised): 37 to 47 s each on 4 vCPUs (AMD EPYC).", "PBEsol+U single point (32 atoms, 75 k-points, spin-polarised): 48 s on 16 vCPUs (AMD EPYC).", "PBEsol+U search for the lowest filling of the orbitals (32 atoms, 9 k-points, spin-polarised, light settings): 2.0 min on 4 vCPUs (AMD EPYC).", "PBEsol+U relaxation (32 atoms, 16 k-points, spin-polarised, 6 steps): 24 s on 16 vCPUs (AMD EPYC).", "PBEsol+U single point with band energies, 3 runs (32 atoms, 75 k-points, spin-polarised): from 44 s (bands at 10 k-points) to 2.0 min (bands at 68 k-points) on 16 vCPUs (AMD EPYC), summing to 4.0 min.", "PBEsol+U DFPT permittivity and Born charges with their ground state (32 atoms, 48 k-points, 6×6×6 k-mesh for the field's response in a reduced basis, spin-polarised): 32 min on 32 vCPUs (Intel Xeon).", "phonopy, phonon spectrum and thermal properties from given force constants (16 atoms): 4 s on 4 vCPUs (AMD EPYC).", "phonopy, phonon density of states from given force constants (16 atoms): 3 s on 4 vCPUs (AMD EPYC).", "phonopy, phonon dispersion from given force constants (16 atoms): 2 s on 4 vCPUs (AMD EPYC).", "Together these used 217 vCPU-hours."]}}